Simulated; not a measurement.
{"formula": "RhSn2", "space_group": "I4/mcm", "property": "relaxed structure and ground state", "method": {"name": "PBE", "program": "VASP 6.6.1", "in_general": "The crystal is relaxed with density functional theory in VASP, a plane-wave PAW code, using PBE, a GGA functional, with spin. DFT starts from a learned potential's guess (PET-MAD or PET-OMat) where that lies near the starting structure, and from the starting structure too where the guess goes far. A few collinear magnetic orders are tried wherever a moment survives, and the relaxation keeps the starting symmetry unless such an order lowers it. All this is at 0 K, for perfectly ordered crystals, without zero-point energy, spin–orbit coupling, a Hubbard U or long-range dispersion forces. VASP gives the energies, forces and stresses, and our own optimiser moves the atoms and the cell, with the stress corrected for the finite cutoff."}, "structure": {"cell": {"a": 6.494, "c": 5.763}, "sites": [["Rh", "4a", 0, 0, 0.25], ["Sn", "8h", 0.1625, 0.6625, 0]], "relaxed_in": "PBE", "starting_structure": "a measured one from the Crystallography Open Database", "before_relaxation": {"space_group": "I4/mcm", "cell": {"a": 6.41, "c": 5.656}, "sites": [["Rh", "4a", 0, 0, 0.25], ["Sn", "8h", 0.1605, 0.6605, 0]]}}, "values": {"volume_Å3_per_atom": 20.25, "density_g_per_cm3": 9.3, "formation_energy_eV_per_atom": -0.381, "band_gap_eV": 0.0, "magnetic_order": "none"}, "measured": ["Measured at an unlisted temperature: a = 6.410 Å and c = 5.656 Å (Havinga et al., Journal of the Less-Common Metals 27, 169, 1972; COD 1523795). The relaxed volume is 4.6% larger. In the measured cell, the relaxed fractional coordinates put every atom within 0.02 Å of its measured place."], "notes_on_the_results": {"notes": ["Relaxed RhSn₂: space group I4/mcm, 6 atoms in the primitive cell, 20.25 Å³ per atom, 9.30 g/cm³", "Neighbours: Rh has 8 Sn at 2.83 Å and 2 Rh at 2.88 Å. Sn has 4 Rh at 2.83 Å and 11 Sn at 2.98 to 3.57 Å.", "Formation energy: −0.381 eV per atom, from fcc Rh (space group Fm-3m) and grey Sn (space group Fd-3m).", "Magnetism: no moments. No lower state came from starting with parallel spins.", "Band gap (PBE): none, so it is a metal. The density of states at the Fermi level, averaged over about 0.1 eV, is 0.44 per eV per atom."]}, "run_times": {"this_calculation": ["VASP, PBE single point, 4 runs (6 atoms): from 24 s (45 k-points, spin-polarised, light settings) to 58 s (192 k-points, spin-polarised, light settings) on 16 vCPUs, summing to 2.5 min.", "The learned potential PET-OMat, finite-difference Hessian to precondition DFT's relaxation, 2 runs (6 atoms): 7 to 8 s each on 4 vCPUs (Intel Xeon).", "VASP, PBE relaxation, 2 runs (6 atoms): 52 s (360 k-points, 2 steps) and 73 s (192 k-points, 3 steps) on 16 vCPUs.", "VASP, PBE single point with band energies (6 atoms, 360 k-points, bands at 94 k-points): 81 s on 16 vCPUs (AMD EPYC).", "Together these used 95 vCPU-minutes."]}}